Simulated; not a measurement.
{"formula": "C11H10N2O2S2", "space_group": "P-1", "property": "band gap under pressure", "method": {"name": "r²SCAN+rVV10, from cells of slightly less and more volume with the shape and atoms relaxed, at 0 K", "program": "dft", "known_error": "In our tests of r²SCAN on nine mostly stiff crystals without moments, the gap's dE/d ln V was on average 1.0 eV from the measured one and its dE/dP 7 meV per GPa, though a soft crystal's error per GPa can be many times that."}, "notes": ["Its molecules, chains or layers are only weakly bound to one another, so the modulus, and any slope per GPa, is rough.", "The remaining notes are on the crystal's structure and ground state.", "In a crystal of molecules, the gap in r²SCAN+rVV10 was typically 35 to 45% narrower than by G₀W₀ in our tests."], "values": {"gap_slope_with_pressure_meV_per_GPa": -204, "gap_slope_with_log_volume_eV": 2.65, "least_direct_gap_slope_with_log_volume_eV": 1.74, "hydrostatic_bulk_modulus_GPa": 13.0}, "structure": {"cell": {"a": 7.915, "b": 7.934, "c": 8.954, "alpha": 81.49, "beta": 76.74, "gamma": 82.61}, "sites": [["C", "2i", 0.0324, 0.4123, 0.293], ["C", "2i", 0.0447, 0.113, 0.1621], ["C", "2i", 0.058, 0.869, 0.6908], ["C", "2i", 0.0643, 0.7173, 0.626], ["C", "2i", 0.1372, 0.1506, 0.6649], ["C", "2i", 0.1348, 0.3981, 0.1437], ["C", "2i", 0.1381, 0.2461, 0.0809], ["C", "2i", 0.2333, 0.5439, 0.0647], ["C", "2i", 0.3288, 0.5529, 0.9022], ["C", "2i", 0.4134, 0.6972, 0.8256], ["C", "2i", 0.4483, 1, 0.2689], ["H", "2i", 0.0005, 0.2008, 0.6955], ["H", "2i", 0.0302, 0.5283, 0.3438], ["H", "2i", 0.0557, -0.0045, 0.1113], ["H", "2i", 0.1457, 0.7053, 0.512], ["H", "2i", 0.1937, 0.135, 0.7669], ["H", "2i", 0.2091, 0.2371, 0.5741], ["H", "2i", 0.2173, 0.2309, 0.9676], ["H", "2i", 0.3205, 0.0689, 0.3057], ["H", "2i", 0.4319, 0.8789, 0.2326], ["H", "2i", 0.4821, 0.0247, 0.6369], ["O", "2i", 0.1539, 0.9909, 0.604], ["O", "2i", 0.2373, 0.6673, 0.1332], ["N", "2i", 0.3442, 0.4285, 0.8092], ["N", "2i", 0.4295, 0.4609, 0.6709], ["S", "2i", 0.4254, 0.8817, 0.8987], ["S", "2i", 0.4974, 0.3405, 0.359]], "relaxed_in": "r²SCAN+rVV10", "starting_structure": "a measured one from the Crystallography Open Database"}, "ground_state": {"method": "r²SCAN+rVV10", "program": "dft", "energy_above_hull_meV_per_atom": 284, "band_gap_eV": 2.54, "magnetic_order": "none"}, "notes_on_the_results": {"notes": ["With 2% less and more volume (steps of 0.02 in ln V), and the shape and atoms relaxed, the pressure changes by +0.28 and −0.24 GPa, which is a bulk modulus of 13.0 GPa. Each 1% of volume changes a by 0.33%, b by 0.35% and c by 0.24%, and the angles too.", "The r²SCAN+rVV10 gap changes by −52 meV when squeezed and by +54 meV when stretched, so dE/d ln V is 2.65 eV and dE/dP is −204.3 meV per GPa.", "The least direct gap changes by −35 meV when squeezed and by +35 meV when stretched, so its dE/d ln V is 1.74 eV and its dE/dP is −133.9 meV per GPa.", "The remaining notes are on the crystal's structure and ground state.", "Its volume ends 7% smaller than in the measured structure from which it began. The calculation leaves out thermal and zero-point expansion."]}, "run_times": {"this_property": ["r²SCAN+rVV10 relaxation in a fixed cell, 11 runs (54 atoms, 80 k-points): from 37 s (1 step) to 4.8 min (11 steps) on 16 vCPUs, summing to 19 min.", "r²SCAN+rVV10 single point with band energies, 3 runs (54 atoms, 3×3×3 k-mesh, bands at 54 k-points): 21 to 36 s each on 16 vCPUs (Intel Xeon), summing to 87 s.", "Together these used 5.4 vCPU-hours."]}}